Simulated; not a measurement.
{"formula": "CrSnRuO6", "space_group": "P4_2nm", "property": "lattice thermal conductivity", "of": {"temperature_K": 300}, "method": {"name": "the phonons' Boltzmann equation with three-phonon, four-phonon and isotope scattering but none by electrons or spins, and wave-like tunnelling between branches, on forces from r²SCAN+U", "program": "The DFT code, phono3py 4.13 and FourPhonon 1.3, with our own scripts for the force constants", "known_error": "In our test of r²SCAN near 300 K on 44 crystals that are bonded in three dimensions, it lay typically 13% above single crystals' measured values and 50% above polycrystals', and one in ten was off by a factor of 2. None of those was a metal or a magnet, or held hydrogen."}, "notes": ["The conductivity is a mean over directions, for the perfect lattice as it is at 0 K, whether or not that survives to this temperature.", "The force constants were fitted to the forces in 78 randomly displaced supercells, without the long-range forces of Born charges, which need a gap.", "The forces are those of the ferrimagnetic state that was calculated, at 0 K. Heat that the spins carry is left out, and so is their scattering of phonons. That scattering would lower the lattice's part, above all where the spins are disordered.", "The strongest bonds set the cubic forces' share, which says little of a loosely held atom.", "The carriers' medians are weighted by the heat that each mode carries, and that of the free path needn't be the product of the other two. These medians follow whichever modes still carry the heat, so more scattering can raise them.", "Branches are counted from the lowest at each wavevector.", "The phonons' mesh has 405 wavevectors, and a listed mode's share of the heat is that of all its equivalent wavevectors together. The modes nearest Γ also stand for the longer waves that the mesh misses, so their shares, and those of the lowest frequencies, depend on the mesh.", "Tunnelling between branches is in the conductivity, and is left out of the shares of the heat and of the medians.", "The grains' walls are taken to scatter every phonon. The values by axis within one grain include tunnelling.", "The crystal is taken as perfectly ordered, and any mixing of its elements on one kind of site, as in a solid solution, would usually lower the conductivity, and greatly if their masses differ widely.", "The heat capacity and the diffusivity too are the vibrations' alone.", "The supercells' electrons are smeared by 0.2 eV, which weakens any anomaly that comes from the Fermi surface.", "Wavevectors q are in the reciprocal axes of the conventional cell.", "The values leave out spin–orbit coupling.", "The remaining notes are on the crystal's structure and ground state.", "The magnetic orders were compared without spin–orbit coupling, which is strong on Ru, and can change which is lowest.", "r²SCAN+U can choose the wrong magnetic order, or give one to a crystal that really has none."], "caution": "Some of these results are doubtful; see the notes after them.", "values": {"conductivity_W_per_m_K": 23, "conductivity_by_axis_W_per_m_K": {"a": 21, "b": 21, "c": 28}, "isotopically_pure_conductivity_W_per_m_K": 24, "conductivity_in_100_nm_grains_W_per_m_K": 11, "conductivity_by_axis_within_one_100_nm_grain_W_per_m_K": {"a": 11, "b": 11, "c": 12}, "frequency_below_which_heat_is_carried_in_100_nm_grains_cm-1": {"50%": 113, "90%": 254}, "percent_of_heat_by_the_lowest_three_branches_in_100_nm_grains": 57, "lattice_thermal_diffusivity_mm2_per_s": 8.4, "isochoric_heat_capacity_MJ_per_m3_K": 2.79, "heat_carriers": {"median_free_path_nm": 110, "median_speed_km_per_s": 3.9, "median_lifetime_ps": 24, "percent_of_heat_capacity_that_carries_half_the_heat": 0.89}, "frequency_below_which_heat_is_carried_cm-1": {"50%": 81, "90%": 186}, "percent_of_heat_by_frequency_cm-1": {"0 to 50": 21, "50 to 100": 43, "100 to 150": 21, "150 to 200": 6, "200 to 250": 4, "250 to 300": 2, "over 300": 3}, "percent_of_heat_by_branch": {"1": 33, "2": 19, "3": 22, "4": 4, "5": 7, "6": 1, "7 to 54": 13}, "modes_that_carry_the_most_heat": [{"branch": 3, "at": "q = (1/9, 0, 1/5)", "equivalent_wavevectors": 8, "frequency_cm-1": 82, "speed_km_per_s": 7.5, "lifetime_ps": 36, "percent_of_heat": 5.8}, {"branch": 3, "at": "q = (0, 0, 1/5)", "equivalent_wavevectors": 2, "frequency_cm-1": 61, "speed_km_per_s": 8.3, "lifetime_ps": 110, "percent_of_heat": 5.5}, {"branch": 1, "at": "q = (1/9, 0, 0)", "equivalent_wavevectors": 4, "frequency_cm-1": 34, "speed_km_per_s": 4.1, "lifetime_ps": 170, "percent_of_heat": 5.0}, {"branch": 3, "at": "q = (1/9, 0, 0)", "equivalent_wavevectors": 4, "frequency_cm-1": 51, "speed_km_per_s": 6.3, "lifetime_ps": 48, "percent_of_heat": 3.3}, {"branch": 1, "at": "q = (1/9, 0, 1/5)", "equivalent_wavevectors": 8, "frequency_cm-1": 41, "speed_km_per_s": 3.7, "lifetime_ps": 82, "percent_of_heat": 3.2}, {"branch": 1, "at": "q = (1/9, 1/9, 1/5)", "equivalent_wavevectors": 8, "frequency_cm-1": 41, "speed_km_per_s": 3.5, "lifetime_ps": 87, "percent_of_heat": 2.8}, {"branch": 1, "at": "q = (0, 0, 1/5)", "equivalent_wavevectors": 2, "frequency_cm-1": 30, "speed_km_per_s": 4.1, "lifetime_ps": 200, "percent_of_heat": 2.5}, {"branch": 2, "at": "q = (0, 0, 1/5)", "equivalent_wavevectors": 2, "frequency_cm-1": 30, "speed_km_per_s": 4.1, "lifetime_ps": 200, "percent_of_heat": 2.5}], "heat_capacity_weighted_anharmonic_linewidth_percent_of_frequency": 0.88, "cubic_forces_at_classical_thermal_displacements_percent_of_harmonic": 15, "four_phonon_percent_of_heat_carrying_phonons_scattering": 2, "tunnelling_percent_of_conductivity": 1}, "structure": {"cell": {"a": 4.614, "c": 9.216}, "sites": [["Cr", "2a", 0, 0, 0], ["Sn", "2a", 0, 0, 0.3306], ["Ru", "2a", 0, 0, 0.6644], ["O", "4c", 0.1857, 0.1857, 0.8306], ["O", "4c", 0.1974, 0.1974, 0.506], ["O", "4c", 0.199, 0.199, 0.1598]], "relaxed_in": "r²SCAN+U (U = 1 eV on Cr)", "starting_structure": "a calculated one from the Alexandria database"}, "ground_state": {"method": "r²SCAN+U", "program": "dft", "energy_above_hull_meV_per_atom": 39, "magnetic_order": "ferrimagnetic"}, "notes_on_the_results": {"notes": ["In r²SCAN+U the crystal has no gap, or one of under 0.1 eV. Heat that electrons carry, which is most of a good metal's, is left out, and so is their scattering of phonons. In our test, InAs, InSb and black phosphorus, whose calculated gaps are under 0.1 eV, came within 13% of their measured conductivities. Cu, TiC and θ-TaN came within 15% of the lattice's part in published calculations that have that scattering, but W was 4 times as high. Al was about 2 to 3.5 times as high as published even without it. TiN, HfN, TaC and NbC, which were checked for their high values, were 4 to 9 times as high as published lattice parts.", "The conductivity would be 2% higher without four-phonon scattering, and unchanged in the relaxation-time approximation.", "Our own correction for the longest sound waves, which phono3py's mesh samples poorly, gives 15% of the conductivity.", "By the fitted force constants, the lowest optical mode at Γ is 113 cm⁻¹, moving the atoms mostly perpendicular to c, with 67% of its kinetic energy on Sn and 25% on Ru; and the lowest mode of the waves that double the cell, at Z, is 72 cm⁻¹, moving the atoms mostly perpendicular to c, with 41% of its kinetic energy on Sn, 27% on Ru, 20% on O and 12% on Cr. A mode can be low because its atoms are heavy, so these shares needn't show which atom is held most loosely.", "A separate calculation of its harmonic spectrum, by frozen waves, found no imaginary mode at its own wavevectors.", "The remaining notes are on the crystal's structure and ground state.", "The crystal has moments on Ru, which has no U, and in our tests on such compounds so narrow a gap in r²SCAN+U was typically a seventh of HSE06's."]}, "run_times": {"this_property": ["Drawing of randomly displaced supercells: 2 s on 4 vCPUs (AMD EPYC).", "r²SCAN+U single point, 82 runs (spin-polarised): from 43 s (54 atoms, 36 k-points) to 9.2 min (90 atoms, 4×4×4 k-mesh) on 16 vCPUs, summing to 3.5 h.", "phono3py and FourPhonon, phonon Boltzmann transport with three-phonon scattering and randomly sampled four-phonon processes, after a fit of force constants to given forces (18 atoms, 405 three-phonon q-points): 2.7 min on 16 vCPUs (AMD EPYC).", "Together these used 57 vCPU-hours."]}}